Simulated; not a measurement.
{"fragment": "Ti(CH3CH(CH3)O)3", "formula": "TiC9H21O3", "face": "Al₃Ti(110)", "about": "Part of a network of reactions for the thermal atomic layer deposition of Al3Ti on itself. The slab was cut from the crystal at rev-vdW-DF2's lattice (a = 3.833, c = 8.610 Å), and is 8.1 Å thick, with its lowest 57% of atoms held and Al outermost. In rev-vdW-DF2 it had the lowest surface energy of 23 endings of 9 low-index faces that aren't polar, each in its smallest cell, at chemical potentials midway between those of the film's equilibria with its two neighbouring solids. In rev-vdW-DF2's tests of this slab with Cl, CO and an adatom, a finer k-mesh than the energies' moved an energy of adsorption by up to 0.03 eV (1.9%), a wider cell (where the site was the same) by 0.007 eV (0.5%), and more held layers by 0.07 eV (4.5%), where the percentages are of those energies' mean size.", "method": "Plane-wave PAW DFT. rev-vdW-DF2 made the structures and vibrations, from starts that learned potentials proposed, and r²SCAN+rVV10, optB88-vdW and RPBE are single points on those structures. optB88-vdW is close kin to rev-vdW-DF2, so their agreement shows little, and RPBE has no dispersion, so it binds large fragments too weakly. A star marks what is adsorbed. Each fragment is alone in its cell on a clean face, where a film that grows is crowded and rough. Energies are electronic, with no zero-point energy unless they say so. The slab is Al88Ti24, with its lowest 64 atoms held, in a cell of 1.87 nm² by 27.5 Å, with a dipole correction. Its k-mesh is 2×2 shifted for structures and 2×2 shifted for energies, which are extrapolated from a Gaussian smearing of 0.2 eV. Each energy had a search for lower electronic states. rev-vdW-DF2's also tested for a magnet, and the other methods have spin only where it found one. Free molecules and solids were relaxed in rev-vdW-DF2 too, in cells and meshes of their own, and each method has one cutoff for them and the slab. Atoms count as bonded within 1.22 times the sum of their covalent radii plus 0.1 Å, and hollows of different stacking aren't told apart. Wavenumbers are with the slab held still, so by the reduced mass the stretch of a bond to one of its atoms is too low, by up to about half where that atom is much the lighter.", "search": "The learned potential PET-MAD relaxed 112 starts, which were made by docking it at random sites. It then tried 96 changes to the lowest. Another learned potential relaxed 144 more starts. DFT relaxed 4 of the proposed structures.", "known_errors": ["Against 9 binding energies of H, O and small molecules on Ru, Rh and Ir, derived from measurements, the mean absolute error was 0.33 eV (29% of the mean size) in rev-vdW-DF2, 0.49 (43%) in r²SCAN+rVV10, 0.33 (29%) in optB88-vdW and 0.29 (25%) in RPBE. In rev-vdW-DF2, all of them were too strong. RPBE's error is mostly that of NH₃ and two alkanes, which it binds too weakly or not at all. In rev-vdW-DF2, 7 differences between them of over 0.2 eV (0.61 on average) were 25% off, and 100% had the right sign. So rev-vdW-DF2 missed our pass mark (0.2 eV and 25%, with differences under 50% off and 85% right in sign). Trends between faces are barely tested. No measured case had a halogen, a precursor or a large ligand, or was on Mo or a compound.", "In all 26 whole reactions that were checked against tabulated enthalpies (of metal halides, carbonyls and RuO₄), all four methods put the way from the gaseous precursor to the film too far uphill, by a mean 1.6 to 1.9 eV a molecule (47% to 57% of the mean size). Their spread doesn't show this error, and how it's shared among the steps is unknown.", "A random 75 early fragments were searched again, about three times as hard and from another seed. In rev-vdW-DF2 that found a state over 0.1 eV lower (3% of a mean formation energy) in 6 of them, by at most 0.8 eV. The larger ones among them had had about 50 to 65 starts on PET-MAD, where later ones have 112."], "formation_energy_eV": {"reaction": "Ti(solid) + 9 CH4(g) + 3 H2O(g) → Ti(CH3CH(CH3)O)3* + 10.5 H2(g)", "rev-vdW-DF2": 0.61, "r²SCAN+rVV10": 1.03, "optB88-vdW": 0.15, "RPBE": 4.16, "range": "4.01 eV, 270% of their mean size (0.88 eV without RPBE)", "signs": "agree"}, "in_rev-vdW-DF2": {"bonded": "Ti to 4 Al and 1 Ti; O to 1 Al (×2)", "bonds_to_the_slab_Å": {"Ti1–Ti(s)": [2.8], "Ti1–Al(s)": [2.88, 2.89, 3.12, 3.14], "O12–Al(s)": [1.9], "O34–Al(s)": [1.91]}, "own_bonds_Å": {"C2–C6": 1.52, "C6–C8": 1.52, "Ti1–O12": 1.96, "C6–O12": 1.46, "C13–C17": 1.52, "C17–C19": 1.52, "Ti1–O23": 1.79, "C17–O23": 1.43, "C24–C28": 1.52, "C28–C30": 1.52, "Ti1–O34": 1.96, "C28–O34": 1.46}, "bader_charge_e": -0.66, "bader_charges_e": {"Ti1": 1.5, "C2": 0.02, "C6": 0.46, "C8": 0.02, "O12": -1.32, "C13": 0.02, "C17": 0.5, "C19": 0.02, "O23": -1.1, "C24": 0.01, "C28": 0.46, "C30": 0.02, "O34": -1.3}, "work_function_eV": {"clean": 4.31, "with_it": 3.42}, "d_band_centre_of_the_bonded_atoms_when_clean_eV": 1.23, "largest_move_of_a_slab_atom_Å": 0.14, "poses_and_their_eV_above_it_on_the_structures_mesh": [["Ti to 4 Al and 1 Ti; O to 1 Al (×2)", 0.0], ["Ti to 4 Al and 1 Ti; O to 1 Al (×2)", 0.03], ["Ti to 4 Al and 1 Ti; O to 1 Al (×3)", 0.15]], "structure_Å": "Ti1 0.00 0.00 1.55; C2 2.44 2.48 3.33; H3 3.06 2.79 4.19; H4 1.39 2.73 3.56; H5 2.76 3.06 2.45; C6 2.59 0.99 3.08; H7 3.64 0.76 2.83; C8 2.14 0.13 4.25; H9 2.25 -0.93 4.02; H10 1.09 0.34 4.50; H11 2.75 0.36 5.14; O12 1.83 0.62 1.90; C13 -1.69 2.91 3.79; H14 -2.51 3.59 4.05; H15 -0.96 3.47 3.18; H16 -1.19 2.57 4.71; C17 -2.23 1.72 3.00; H18 -2.71 2.08 2.07; C19 -3.24 0.90 3.79; H20 -3.61 0.06 3.19; H21 -4.09 1.52 4.08; H22 -2.77 0.50 4.71; O23 -1.14 0.88 2.62; C24 -2.00 -3.01 3.17; H25 -2.12 -3.80 2.41; H26 -2.70 -2.19 2.93; H27 -2.29 -3.43 4.15; C28 -0.57 -2.52 3.21; H29 -0.47 -1.72 3.96; C30 0.43 -3.63 3.52; H31 1.46 -3.26 3.47; H32 0.25 -4.03 4.53; H33 0.32 -4.45 2.79; O34 -0.22 -1.91 1.93; Ti(s) -0.18 0.13 -1.24; Al(s) -2.59 -0.69 -0.08; Al(s) 2.29 0.95 0.09; Al(s) 0.06 2.66 -0.07; Al(s) -0.43 -2.48 0.12"}, "run_times": ["a search for a fragment's poses with the learned potential PET-MAD (146 atoms): 1,305 s on 16 vCPUs (Intel Xeon).", "relaxations with a learned potential, and not DFT (146 atoms): 42 s on one shared H100.", "rev-vdW-DF2 relaxation of a slab, 5 runs (112 to 146 atoms): 39 to 572 s each on 16 vCPUs (AMD EPYC, Intel Xeon).", "rev-vdW-DF2 single point on a slab, with a search for lower electronic states, 3 runs (112 to 146 atoms): 21 to 314 s each on 16 vCPUs (AMD EPYC, Intel Xeon).", "r²SCAN+rVV10 single point on a slab, with a search for lower electronic states, 2 runs (112 to 146 atoms): 121 to 179 s each on 16 vCPUs (AMD EPYC, Intel Xeon).", "optB88-vdW single point on a slab, with a search for lower electronic states, 2 runs (112 to 146 atoms): 41 to 49 s each on 16 vCPUs (AMD EPYC).", "RPBE single point on a slab, with a search for lower electronic states, 2 runs (112 to 146 atoms): 27 to 54 s each on 16 vCPUs (AMD EPYC, Intel Xeon).", "rev-vdW-DF2 force constants of an adsorbate by finite differences in the DFT code, 6 runs (146 atoms): 634 to 3,317 s each on 16 vCPUs (AMD EPYC, Intel Xeon)."]}